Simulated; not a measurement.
{"formula": "Rb5AgO2(CO3)", "space_group": "Pmm2", "property": "relaxed structure and formation energy", "method": {"name": "r²SCAN+rVV10", "program": "dft", "known_error": "On compounds with a large volume per atom in our tests, it missed measured formation enthalpies by 0.06 eV per atom and volumes by 1.7% on average. Its competing phases and elements may have used any of our builds. Put on one zero, their energies agreed within 0.13 meV per atom in nine of ten, but about one magnetic run in fifty ended in another state."}, "notes": ["A learned potential took the relaxation's first steps, and DFT finished it. No distortion of lower symmetry was looked for, except any that an order of spins or orbitals brings, so the crystal may be unstable against one.", "The hull is built from a list of measured and predicted phases of these elements, in the same method. Most of those were relaxed by a learned potential and then loosely by DFT, which in a few left the potential's cell as it was.", "In our tests the cohesive energies of 22 transition metals missed by 0.4 eV per atom on average, and a compound carries its elements' errors in proportion.", "A label such as Rb1 counts that element's sites, in the structure's order.", "The formation energy is relative to bcc Rb, fcc Ag, graphite and O₂ molecules.", "Our list of phases has no other structure of this formula, so none was compared.", "r²SCAN+rVV10 puts Cu's and Ag's filled d levels too high, so such a compound's gap is typically 0.8 to 1.5 eV too narrow, and can close."], "values": {"formation_energy_eV_per_atom": -1.437, "energy_above_hull_meV_per_atom": 57, "cohesive_energy_eV_per_atom": 3.88, "band_gap_eV": 1.39, "gap_is_direct": false, "least_direct_gap_eV": 1.41, "density_g_per_cm3": 3.63, "volume_Å3_per_atom": 23.88, "magnetic_order": "none", "dimensions_of_bonding": 3, "is_polar": true, "nearest_neighbours_Å": {"C–O": 1.29, "Ag–O": 2.01, "Rb–O": 2.71}, "neighbours": {"Rb1": "8 O (2 at 2.78, 2 at 3.06 and 4 at 3.64 Å) and 2 Rb at 3.57 Å", "Rb2": "4 O (2 at 2.80 and 2 at 3.03 Å) [RbO₄, with angles of 85, 101, 125 and 167°]", "Rb3": "5 O (4 at 2.71 to 2.82 and 1 at 3.41 Å)", "Ag": "2 O at 2.01 Å (180° apart)", "C": "3 O (1 at 1.29 and 2 at 1.30 Å)", "O1": "1 C at 1.29 Å and 4 Rb (2 at 2.78 and 2 at 3.06 Å)", "O2": "1 Ag at 2.01 Å and 5 Rb (2 at 2.71, 1 at 2.78 and 2 at 2.80 Å)", "O3": "1 C at 1.30 Å and 6 Rb (3 at 2.82 to 3.03 and 3 at 3.41 to 3.64 Å)"}, "shortest_distances_of_other_pairs_Å": {"Rb–Ag": 3.52, "Rb–C": 3.53}, "lowest_mixture_of_other_formulas": [{"formula": "Rb3AgO2", "space_group": "P2_12_12_1", "share_of_atoms": 0.5, "formation_energy_eV_per_atom": -1.057, "structure_is_from": "the Materials Project"}, {"formula": "Rb2CO3", "space_group": "P2_1/c", "share_of_atoms": 0.5, "formation_energy_eV_per_atom": -1.931, "structure_is_from": "the Materials Project"}], "energy_above_that_mixture_meV_per_atom": 57}, "structure": {"cell": {"a": 5.388, "b": 9.552, "c": 5.568}, "sites": [["Rb", "1a", 0, 0, 0], ["Rb", "2g", 0, 0.2572, 0.4647], ["Rb", "2h", 0.5, 0.263, 0.9493], ["Ag", "1b", 0, 0.5, 0.9648], ["C", "1c", 0.5, 0, 0.5051], ["O", "1c", 0.5, 0, 0.7375], ["O", "2g", 0, 0.2898, 0.9653], ["O", "2h", 0.5, 0.1178, 0.3896]], "relaxed_in": "r²SCAN+rVV10", "before_relaxation": {"source": "a calculated one, made by putting other elements into a structure from the Materials Project or the Crystallography Open Database and relaxing it with the learned potential PET-OMat", "space_group": "Pmm2", "cell": {"a": 5.505, "b": 9.724, "c": 5.721}, "sites": [["Rb", "1a", 0, 0, 0], ["Rb", "2g", 0, 0.2655, 0.4798], ["Rb", "2h", 0.5, 0.2591, 0.9828], ["Ag", "1b", 0, 0.5, 0.977], ["C", "1c", 0.5, 0, 0.535], ["O", "1c", 0.5, 0, 0.7641], ["O", "2g", 0, 0.2916, 0.9775], ["O", "2h", 0.5, 0.117, 0.422]]}}, "notes_on_the_results": {"notes": ["No moments survive from a start with parallel spins.", "The band gap is indirect, from the zone-boundary point k = (0, 0.5, 0) to the zone-boundary point k = (0, 0, 0.5). The least direct gap lies at Γ. Here k is in the reciprocal axes of the conventional cell."]}, "run_times": {"relaxation_and_ground_state": ["r²SCAN+rVV10 single point, 2 runs (12 atoms): 12 s (36 k-points, spin-polarised) and 37 s (144 k-points) on 4 vCPUs (Intel Xeon).", "r²SCAN+rVV10 relaxation (12 atoms, 36 k-points, 5 steps): 13 s on 4 vCPUs (Intel Xeon 6975P-C).", "r²SCAN+rVV10 single point with band energies, 2 runs (12 atoms, 36 k-points): 14 s (bands at 33 k-points) and 17 s (bands at 71 k-points) on 4 vCPUs (Intel Xeon 6975P-C).", "Together these used 6.2 vCPU-minutes."]}}